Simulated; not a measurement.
{"formula": "K2PbVCl6", "space_group": "P-1", "property": "refractive index and optical absorption", "method": {"name": "r²SCAN+U+rVV10 by independent particles, moved to HSE06's gap, without excitons, local fields, phonons or spin–orbit coupling", "program": "dft", "known_error": "We have no test on magnets, and in our tests on 54 other crystals with direct gaps over 1.2 eV, it missed the refractive index measured below the gap by 3% on average."}, "notes": ["In a magnet one shift for all transitions is crude, and those within an ion's own shell, which colour many such crystals, are missing. If p, d or f levels of Pb form a band edge, spin–orbit coupling mixes them, which can brighten a weak or forbidden transition, though not one that parity forbids.", "Spin–orbit coupling, which is left out, narrows the band gap by an estimated 0.66 eV, and may move the onsets by as much. A solar cell's efficiency could be far from this one.", "The onsets share the error of HSE06's gap. In our tests on 44 magnetic insulators of 3d metals, HSE06 missed the measured gap, mostly an edge of absorption, by 0.7 eV on average, and was usually too wide.", "The remaining notes are on the crystal's structure and ground state.", "In our tests on five chlorides and bromides, the gap in r²SCAN with a U was up to 1.5 eV too narrow.", "With spin–orbit coupling a gap in r²SCAN+U+rVV10 is usually too narrow, so it needn't be nearer the real one than the gap without.", "r²SCAN+U+rVV10 can choose the wrong magnetic order, or give one to a crystal that really has none."], "caution": "The crystal's structure or ground state is in some doubt; see the notes after the results.", "values": {"refractive_index_at_long_wavelengths": 1.81, "electronic_permittivity": 3.28, "refractive_index_at_589_nm": 1.85, "refractive_index_at_589_nm_by_polarisation": {"at 33° from a": 1.84, "along b": 1.85, "nearly perpendicular to the ab plane": 1.87}, "birefringence_at_long_wavelengths": 0.027, "birefringence_at_589_nm": 0.028, "abbe_number": 25, "onset_of_direct_absorption_at_1_per_μm_eV": 3.68, "onset_above_band_gap_eV": 0.11, "onset_of_direct_absorption_at_10_per_μm_eV": 5.42, "direct_absorption_at_589_nm_per_μm": 0, "efficiency_of_an_ideal_solar_cell_0.5_μm_thick_by_direct_absorption_percent": 0.6}, "structure": {"cell": {"a": 7.16, "b": 7.231, "c": 7.327, "alpha": 90.58, "beta": 118.34, "gamma": 119.2}, "sites": [["K", "2i", 0.4952, 0.2552, 0.7267], ["Pb", "1a", 0, 0, 0], ["V", "1g", 0, 0.5, 0.5], ["Cl", "2i", 0.0206, 0.8087, 0.3422], ["Cl", "2i", 0.0804, 0.7062, 0.8333], ["Cl", "2i", 0.4699, 0.6807, 0.6852]], "relaxed_in": "r²SCAN+U+rVV10 (U = 1 eV on V)", "starting_structure": "a calculated one from the Alexandria database"}, "ground_state": {"method": "r²SCAN+U+rVV10", "program": "dft", "energy_above_hull_meV_per_atom": 47, "magnetic_order": "antiferromagnetic", "kind_of_order_is_decided_in_this_method": false}, "notes_on_the_results": {"notes": ["Every transition is moved up by 0.80 eV, which makes the least direct gap 3.63 eV, as in HSE06. The band gap in HSE06 is 3.57 eV, and without phonons nothing is absorbed between the two.", "The transition across r²SCAN+U+rVV10's least direct gap is forbidden or nearly so: its Kane energy 2|p|²/m is under 0.01 eV. The first transition at that point whose mean Kane energy is 1 eV or more lies 1.87 eV higher.", "The polarisations' onsets lie close together: their spread, from where one reaches 1 per μm to where all do, is 0.02 eV.", "Up to 11 eV, the mean ε₂, smoothed by 0.1 eV, has 5 peaks, of which the lowest in energy and the most prominent are 0.71 at 4.3 eV, 2.8 at 5.6 eV, 3.9 at 6.7 eV and 4.0 at 7.8 eV.", "The remaining notes are on the crystal's structure and ground state.", "The magnetic order is undecided, since the lowest states are too close to rank with confidence. The spins lie 7.2 Å or more apart and hardly couple, so they would be paramagnetic at all but the lowest temperatures.", "The gap depends on the order: in r²SCAN+U+rVV10 and on the same k-points, another state, with a net moment of 3.0 μB per formula unit, has a gap that is 0.19 eV narrower."]}, "run_times": {"this_property": ["HSE06 single point with band energies (20 atoms, 18 k-points, bands at 7 k-points, spin-polarised): 66 s on 32 vCPUs (Intel Xeon).", "r²SCAN+U+rVV10 single point with independent-particle optics (20 atoms, 72 k-points, 196 bands, k·p interpolation between the k-points, spin-polarised): 3.2 min on 16 vCPUs (Intel Xeon).", "r²SCAN+U+rVV10 single point with independent-particle optics (20 atoms, 72 k-points, 1 k-point for the optics, 53 empty bands, spin-polarised): 57 s on 16 vCPUs (Intel Xeon).", "Together these used 1.7 vCPU-hours."]}}